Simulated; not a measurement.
{"formula": "MgNb2O6", "space_group": "Pbcn", "property": "the electronic and static permittivities, Born charges and optical vibrations at Γ", "method": {"name": "the dielectric response, starting from the crystal as relaxed in r²SCAN0", "program": "our DFT code", "run_in": "r²SCAN0", "as_run": ["Our DFT code calculated the response to a field and the vibrations at Γ by perturbation theory in r²SCAN0, for the relaxed crystal. The force constants come from a coarser k-mesh than usual, and are corrected by the change that r²SCAN shows between the two."], "by_quantity": ["birefringence: r²SCAN0, of the electrons alone, at long wavelengths; in size", "refractive index: r²SCAN0, of the electrons alone, at long wavelengths"], "in_general": "Perturbation theory gives the electronic permittivity and, except in most magnets, the Born charges. Where it can't take the ground state's functional, another stands in. Harmonic vibrations give the ions' part. Against measurements, r²SCAN's electronic permittivity was typically 5% off (HSE06's 2%), at worst 31% high or 66% low, and the top frequency 3%. Across 120 crystals, r²SCAN's static permittivity was typically 4% off below 20, and 21% above. Our DFT code gives the electrons' response and force constants. A repeat uses VASP. Our own scripts take slopes where runs give only forces or Berry phases, impose symmetry and sum rules, find the modes, and apply Gonze and Lee's formulas.", "caveats": ["Those differ slightly, which adds to the error of any difference between the runs, and can by itself fail a check."]}, "notes": ["Our DFT code calculated the response to a field and the vibrations at Γ by perturbation theory in r²SCAN0, for the relaxed crystal. The force constants come from a coarser k-mesh than usual, and are corrected by the change that r²SCAN shows between the two."], "structure": {"cell": {"a": 14.141, "b": 5.668, "c": 4.998}, "sites": [["Mg", "4c", 0, 0.1656, 0.25], ["Nb", "8d", 0.1597, 0.3161, 0.7471], ["O", "8d", 0.0795, 0.1156, 0.5906], ["O", "8d", 0.0961, 0.3951, 0.0701], ["O", "8d", 0.2442, 0.3753, 0.4194]], "relaxed_in": "r²SCAN0", "starting_structure": "a measured one from the Crystallography Open Database"}, "values": {"electronic_permittivity": 4.1, "static_permittivity": 20.3, "refractive_index": 2.025, "birefringence": 0.158, "lowest_optical_vibration_at_Γ_in_cm⁻¹": 78, "highest_vibration_at_Γ_without_the_longitudinal_shift_in_cm⁻¹": 948, "highest_vibration_at_Γ_with_the_longitudinal_shift_in_cm⁻¹": 948}, "notes_on_the_results": {"notes": ["Electronic permittivity ε∞, with the ions held: 3.83 along a, 3.99 along b and 4.48 along c, with a mean of 4.10. Well below the gap and above the vibrations, the mean gives a refractive index of 2.025, and the birefringence is 0.158.", "Born charges in e, as means over directions: Mg +2.68 (principal values +2.28, +2.39 and +3.37), Nb +5.86 (principal values +4.76, +5.84 and +6.97), O1 −2.19 (principal values −3.89, −1.39 and −1.29), O2 −2.47 (principal values −4.07, −2.14 and −1.20), O3 −2.54 (principal values −4.27, −2.40 and −0.95).", "Static permittivity, with the ions free and the cell held: 13.5 along a, 18.4 along b and 29.0 along c, with a mean of 20.3. Of the 16.2 that the ions add to the mean, 2.45 comes from the vibration at 238 cm⁻¹ (kinetic energy 63% O, 23% Nb and 14% Mg) and 1.58 from that at 175 cm⁻¹ (72% Nb and 22% O). The lowest vibration that adds 0.1 or more is at 142 cm⁻¹ (88% Nb), and adds 0.81. The polar vibrations' mean frequency, weighted by what each adds and taken over inverse squares, is 250 cm⁻¹.", "Optical vibrations at Γ, without the longitudinal shift, run from 78 to 948 cm⁻¹, and number 105. The lowest one's kinetic energy is 75% Nb and 25% O, and the highest one's 86% O and 14% Nb. With the field that a long polar wave brings, the highest frequency in any direction is 948 cm⁻¹."]}, "run_times": {"this_calculation": ["Our DFT code, r²SCAN0 DFPT Γ-point phonons with their ground state (36 atoms, 12 k-points): 70 min on 16 vCPUs (Intel Xeon).", "Our DFT code, r²SCAN DFPT Γ-point phonons with their ground state, 2 runs (36 atoms): 1.8 min (24 k-points) and 1.9 min (12 k-points) on 16 vCPUs (Intel Xeon).", "Our DFT code, r²SCAN0 single point (36 atoms, 9 k-points): 15 s on 16 vCPUs (AMD EPYC).", "Our DFT code, r²SCAN0 DFPT permittivity and Born charges with their ground state (36 atoms, 9 k-points): 19 min on 16 vCPUs (AMD EPYC).", "Our DFT code, r²SCAN0 DFPT permittivity and Born charges with their ground state (36 atoms, 24 k-points): 15 min on 32 vCPUs (AMD EPYC).", "Our DFT code, r²SCAN DFPT permittivity and Born charges with their ground state (36 atoms, 9 k-points): 3.5 min on 16 vCPUs (Intel Xeon).", "Our DFT code, r²SCAN DFPT permittivity and Born charges with their ground state (36 atoms, 24 k-points, further k-points of its own for the field's response): 15 s on 16 vCPUs (AMD EPYC).", "Together these used 33 vCPU-hours."]}}